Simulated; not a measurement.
{"formula": "C32H20Cu2Mo4N4O17", "space_group": "P-1", "property": "surface energy and band edges", "of": {"face": "(0 1 1)", "terminations": ["H (out of CH), with H (out of C2H4) at 0.45 Å, H at 0.65 Å, C (out of CH) at 1.04 Å, C2H (out of C4H) at 1.47 Å, H at 1.77 Å, COH at 1.98 Å, C at 2.09 Å, C (out of CH) at 2.36 Å and OH at 2.57 Å beneath it as cut", "H (out of CH), with 2 C (out of C4H) at 0.81 Å, H (out of CH) at 1.36 Å, C2H3 (out of C2H4) at 1.85 Å, H at 2.01 Å, C (out of CH) at 2.39 Å and C4H at 2.86 Å beneath it as cut"]}, "method": {"name": "r²SCAN+rVV10 on a slab", "program": "dft"}, "notes": ["The cut isn't flat, but goes round some atoms.", "The cut breaks 1.0 C–C (1.50 Å) bonds per nm², for the two new faces together.", "The slab's two sides differ, so its energy and stress are their means, and any pair of numbers is in the order of the terminations.", "The slab is bare and stoichiometric. A learned potential (PET-OMat) chose its cut and starting positions, from which r²SCAN+rVV10 relaxed it, with its middle held.", "The remaining notes are on the crystal's structure and ground state.", "r²SCAN binds monovalent Cu in oxides too weakly against divalent Cu and the metal, by about 0.1 eV for each Cu atom in our test against measurement. So it makes Cu₂O unstable against CuO and Cu, though the real one is stable.", "Without a U, the gap in r²SCAN+rVV10 of a compound with moments on an open d shell can be several times too narrow.", "r²SCAN+rVV10 can choose the wrong magnetic order, or give one to a crystal that really has none."], "caution": "The crystal's structure or ground state is in some doubt; see the notes after the results.", "structure": {"cell": {"a": 7.386, "b": 10.142, "c": 11.393, "alpha": 78.69, "beta": 87.56, "gamma": 84.25}, "sites": [["N", "2i", 0.1284, 0.4811, 0.6678], ["N", "2i", 0.1703, 0.2618, 0.5741], ["H", "2i", 0.0533, 0.5735, 0.8096], ["H", "2i", 0.1556, 0.7953, 0.7112], ["H", "2i", 0.1508, 0.0589, 0.595], ["H", "2i", 0.2031, 0.4202, 0.0763], ["H", "2i", 0.2878, 0.8221, 0.5013], ["H", "2i", 0.3091, 0.0429, 0.3956], ["H", "2i", 0.4016, 0.709, 0.3295], ["H", "2i", 0.4181, 0.2474, 0.2702], ["H", "2i", 0.4591, 0.5, 0.2494], ["H", "2i", 0.4417, 0.2625, 0.0113], ["Cu", "2i", 0.0631, 0.294, 0.7335], ["Mo", "2i", 0.1333, 0.9958, 0.1384], ["Mo", "2i", 0.4355, 0.0533, 0.8599], ["C", "2i", 0.1129, 0.5878, 0.72], ["C", "2i", 0.17, 0.7128, 0.6629], ["C", "2i", 0.2, 0.146, 0.5359], ["C", "2i", 0.2048, 0.4932, 0.5565], ["C", "2i", 0.2283, 0.686, 0.0881], ["C", "2i", 0.2307, 0.3742, 0.507], ["C", "2i", 0.2428, 0.7268, 0.5483], ["C", "2i", 0.2648, 0.6146, 0.492], ["C", "2i", 0.2892, 0.1379, 0.4263], ["C", "2i", 0.3219, 0.3758, 0.3956], ["C", "2i", 0.3325, 0.4558, 0.0426], ["C", "2i", 0.3492, 0.2524, 0.3555], ["C", "2i", 0.3539, 0.6152, 0.3782], ["C", "2i", 0.3636, 0.5904, 0.037], ["C", "2i", 0.3844, 0.4997, 0.3333], ["C", "2i", 0.4679, 0.3663, 0.0065], ["O", "1a", 0, 0, 0], ["O", "2i", -0.0109, 0.1169, 0.7583], ["O", "2i", 0.0729, 0.1512, 0.1697], ["O", "2i", 0.0819, 0.6417, 0.136], ["O", "2i", 0.2747, 0.8024, 0.0844], ["O", "2i", 0.3315, 0.2137, 0.8045], ["O", "2i", 0.317, 0.939, 0.8132], ["O", "2i", 0.3533, 0.9497, 0.2372], ["O", "2i", 0.3547, 0.0506, 0.0257]], "relaxed_in": "r²SCAN+rVV10", "starting_structure": "a measured one from the Crystallography Open Database", "slab": {"atoms": 237, "thickness_A": 24.7, "surface_cell": {"a": 7.39, "b": 13.69, "gamma": 87.8}}}, "values": {"mean_surface_energy_J_per_m2": null, "ionisation_energy_eV": null, "electron_affinity_eV": null}, "ground_state": {"method": "r²SCAN+rVV10", "program": "dft", "energy_above_hull_meV_per_atom": 191, "magnetic_order": "ferromagnetic", "kind_of_order_is_decided_in_this_method": false}, "notes_on_the_results": {"notes": ["The slab, or the cell that it's set against, may not have kept the crystal's state of spins and orbitals, since the slab has under a quarter of that cell's gap. More than 3.5 Å below the face, neighbouring atoms move 0.6 Å against each other as the slab relaxes, so it may no longer be a piece of this crystal. So its figures are unreliable, and none is given as a value.", "The remaining notes are on the crystal's structure and ground state.", "The magnetic order is undecided, since the lowest states are too close to rank with confidence.", "The gap depends on the order: in r²SCAN+rVV10 and on the same k-points, another state, with opposed spins and no net moment, has a gap that is 0.07 eV wider."], "on_the_method": {"known_error": "None applies, since it gives no value."}}, "run_times": {"this_property": ["The learned potential PET-OMat, first guess at the structure, which DFT may not use (79 atoms): 58 s on 4 vCPUs (AMD EPYC).", "The learned potential PET-OMat, screening and relaxations of candidate slabs, 6 runs: from 9 s (at most 96 atoms) to 15 min (at most 200 atoms, 9 faces) on 16 vCPUs (Intel Xeon), summing to 29 min.", "r²SCAN+rVV10 single point, 13 runs (spin-polarised): from 20 s (79 atoms, 20 k-points) to 14 min (237 atoms, 12 k-points, cell with vacuum) on 16 vCPUs, summing to 92 min.", "r²SCAN+rVV10 single point, 3 runs (237 atoms, spin-polarised, cell with vacuum): from 35 min (32 k-points) to 1.7 h (25 k-points) on 32 vCPUs (Intel Xeon), summing to 2.9 h.", "r²SCAN+rVV10 relaxation in a fixed cell, 2 runs (6 k-points, spin-polarised, cell with vacuum): 16 min (158 atoms, 14 steps) and 38 min (237 atoms, 20 steps) on 16 vCPUs (Intel Xeon).", "r²SCAN+rVV10 single point with band energies, 2 runs (12 k-points, spin-polarised): 18 s (79 atoms, bands at 1 k-point) and 49 min (237 atoms, bands at 17 k-points, cell with vacuum) on 16 vCPUs.", "HSE06 single point with band energies (79 atoms, 12 k-points, bands at 4 k-points, spin-polarised): 2.3 min on 32 vCPUs (Intel Xeon).", "Together these used 154 vCPU-hours.", "These runs were for 4 cuts of its faces together."]}}